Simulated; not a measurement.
{"film": "hydrogenated amorphous silicon, with 10% H", "gas": "CH₄", "method": "Plane-wave PAW DFT in VASP 6.6.1, at Γ, in fixed periodic cells with one neutral molecule or atom of the gas. The learned potential PET-MAD-S 1.6, with D3, proposed the sites and paths, and chose the optimiser's steps. Any structure here was then relaxed on r²SCAN+rVV10's own forces, with a cutoff of 400 eV and VASP's standard PAW datasets for most non-metals. Those settings also gave the vibrations, and leave multiple bonds such as N₂'s about 1% too long. Energies are single points at those structures, with more accurate datasets and a cutoff of 600 eV, in r²SCAN+rVV10, rev-vdW-DF2, PBE0-D3(BJ) and r²SCAN. The last lacks long-range dispersion, and any of them may prefer another site or path than the first's. Spin is assumed to be absent. Energies have no zero-point or thermal term, unless they say so.", "cells": "The film is modelled by 6 periodic cells, with no surface, which were chosen from 20 for a low energy, a wide gap and few dangling bonds. First learned NEP potentials quenched them from the melt at a median of about 20 K/ps and a chosen density, with springs against gas molecules, and the learned PET-MAD-S 1.6 annealed those. r²SCAN, in an earlier build of our DFT code, then aged each by keeping whichever of over 100 local disturbances lowered it, and r²SCAN+rVV10 relaxed it to zero stress. This case tried 5 of them, with their atoms relaxed again in VASP.", "check_against_measurements": "This case has no verdict of its own. r²SCAN+rVV10's medians, with zero-point energy, were compared with measurements by marks that were set beforehand. Plain, melt-quenched amorphous SiO₂ passes, against silica glass. For He, Ne, H₂, O₂, Ar and N₂ the barriers to diffusion are off by 0.11 eV (14%) on average, and the permeabilities, at 200 to 1,000 °C, by a factor of 5. With Kr too, the permeabilities' activation energies are off by 0.16 eV (19%). Ar's barriers are too high, and O₂'s and N₂'s too low. SiO₂ of ordinary density that was built by bond switching is too open: its permeabilities are about 30 times too high, and their activation energies just miss their mark of 25%. A looser set of four barriers to diffusion, whose real films may differ from these cells, is off by 44%, and misses its mark of 35%. He's in amorphous ZrSiO₄ is within 1%, and water's is too low by under 10% in SiO₂ and by about a quarter in porous SiCOH, but H₂'s in hydrogenated carbon is six times too high. Against membranes that probably have pores or defects, with no mark, the activation energies of He and H₂ in SiC:H are six to eight times too high, and in the most methylated SiCOH, He's is about 20% too high and CO₂'s a third of the measured one. So a deposited film may pass a gas far more easily than these cells do.", "known_errors": "These are of the barrier to permeation in r²SCAN+rVV10, with percentages of the values' mean size. A case's cells scatter by 0.42 eV (37%) on average, as a standard deviation, so a median of five is itself rough. In cells of 22 films, nearly all of light elements, eight k-points or single points in a second code (our DFT code) each moved it by under 0.01 eV (under 1%) on average. Relaxing at the final settings moved it by 0.02 eV (1%), mostly through one cell that fell by a fifth. In the learned potential, eight copies of the cell with one molecule lowered it by 0.04 eV (3%) on average, and by up to 0.12 eV, in the 20 that converged. A harder search from another seed gave the same value, to 0.03 eV, in 24 of 28 cells, a lower one in two, a higher one in one, and no path in one. ", "film_alone": {"atoms_in_a_cell": {"H": 12, "Si": 108}, "density_g_per_cm3": 2.16, "median_gap_at_Γ_eV": {"r²SCAN+rVV10": 1.17, "rev-vdW-DF2": 1.01, "PBE0-D3(BJ)": 2.23, "r²SCAN": 1.18}}, "definitions": "A cell's path is the lowest that was found on which the gas can go on without end, in any one direction, through the periodic film. A window is a narrow place between two voids, and a top is a maximum of the energy along a path. The barrier to permeation is the highest top's energy minus the free gas's, and is negative where the whole path lies below that. The barrier to diffusion is that top's energy minus the cell's lowest site's, for a gas that has come to equilibrium among the sites. The gas has to stay whole, with no new covalent bond, though it may bind to a metal's ion, and H₂O, NH₃, HF and H₂ to any cation. Nothing here includes pinholes, cracks, grain boundaries, pores wider than a cell or transport after a reaction, any of which can carry far more in a real film. The potential searched the windows, dropping any hop in which the gas reacts, and it alone shows that a path joins up. DFT converged those of its tops that could be the highest, and their rivals, and then relaxed to both sides of the highest. A ring is a loop of the film's bonds at that top. The gas is followed in straight lines from the top to the minima on both sides, and may cross the smallest ring well before or after the top, which counts only if that ring is still whole. A larger ring is also named if one was found around the gas at the top. A top's lowest vibration is taken for the one along the path, and is left out. The gas's vibrations are harmonic, with the film held. One whose force constant is negative or under 0.05 eV/Å² is listed as soft, and is raised to that wherever it's used. The film's strain energy is that of its atoms as they stand, with the gas taken away, minus the relaxed film's. Two of the film's atoms count as bonded up to 0.33 Å beyond their covalent radii's sum, but not a metal to a metal, Si or Ge, nor two cations that only share an edge. A bond is listed as broken or made only if their distance also changes by more than 0.5 Å.", "cells_with_a_value": 5, "doubts": ["Some of these results are doubtful; see the notes after them."], "median_barrier_to_permeation_eV": {"r²SCAN+rVV10": 4.84, "rev-vdW-DF2": 4.56, "PBE0-D3(BJ)": 4.68, "r²SCAN": 5.15}, "methods_with_dispersion_agree_on_that": {"on_the_sign": true, "spread_eV": 0.28, "as_a_percent_of_r²SCAN+rVV10's": 6}, "median_barrier_to_diffusion_eV": {"r²SCAN+rVV10": 5.16, "rev-vdW-DF2": 4.88, "PBE0-D3(BJ)": 5.04, "r²SCAN": 5.17}, "r²SCAN+rVV10's_medians_with_the_gas's_zero-point_energy_eV": {"permeation": 4.81, "diffusion": 5.08}, "rough_permeability": {"about": "By transition-state theory at each cell's highest top alone: (kT/h) × (q_top/q_gas) × exp(−E/kT) × L²/(3V) ÷ RT. E is the barrier to permeation with no zero-point energy, L the path's repeat and V the cell's volume. q_top is the partition function of the gas's vibrations there, less the lowest, and q_gas the free ideal gas's in a unit volume, both from the bottoms of their wells. Every method takes r²SCAN+rVV10's vibrations. For a dilute gas, the flux through a film is this times the difference in pressure, divided by the thickness. It leaves out other paths and tops, tunnelling, the film's own motion and any change in the film on heating. It's therefore uncertain by a power of ten at best, and by many where the barrier is high, the film is cold or the cells differ.", "median_log10_of_mol_per_m_s_Pa": {"25 °C": {"r²SCAN+rVV10": -96.4, "rev-vdW-DF2": -91.7, "PBE0-D3(BJ)": -93.6, "r²SCAN": -101.6}, "200 °C": {"r²SCAN+rVV10": -66.5, "rev-vdW-DF2": -63.5, "PBE0-D3(BJ)": -64.7, "r²SCAN": -69.7}, "400 °C": {"r²SCAN+rVV10": -51.2, "rev-vdW-DF2": -49.1, "PBE0-D3(BJ)": -49.9, "r²SCAN": -53.5}}, "r²SCAN+rVV10's_in_each_cell": {"25 °C": [-116.9, -74.7, -96.4, -53.6, -101.0], "200 °C": [-79.4, -52.7, -66.5, -39.5, -69.4], "400 °C": [-60.3, -41.6, -51.2, -32.3, -53.4]}}, "by_cell": {"cell 1": {"search": "The potential tried 70 windows and relaxed 128 hops among 97 sites, in 81,346 force calls. The path repeats after 13.4 Å. DFT was run at 1 of its 8 tops, and at 9 of rival paths.", "highest_top": {"energy_above_the_free_gas_eV": {"r²SCAN+rVV10": 5.93, "rev-vdW-DF2": 5.4, "PBE0-D3(BJ)": 5.72, "r²SCAN": 6.22}, "r²SCAN+rVV10": {"it_is": "a converged saddle", "zero-point_energy_above_the_free_gas's_eV": 0.09, "gas's_wavenumbers_per_cm": [200, 320, 370, 400, 550, 1250, 1280, 1310, 1480, 1510, 2990, 3100, 3130, 3160], "gas's_bonds_Å": [1.083, 1.084, 1.086, 1.087], "nearest_contacts_Å": "H···H 1.96, H···Si 2.16, H···Si 2.18, H···H 2.26, H···Si 2.42, H···Si 2.49", "gas's_Bader_charge": -0.11, "from_its_centre_to_the_untouched_film's_nearest_atom_Å": 1.64, "film's_largest_move_Å": "Si 1.82", "film's_strain_energy_eV": 4.15, "film's_bonds_changed": {"broken": {"Si–H": 1, "Si–Si": 2}, "made": {"Si–H": 1, "Si–Si": 2}}, "gas's_atoms_from_its_centre_Å": "C 0.00 0.00 0.00; H 0.35 0.94 0.40; H -0.79 0.19 -0.71; H -0.35 -0.61 0.84; H 0.78 -0.50 -0.57", "film's_atoms_within_4_Å_of_that_centre": "H -0.98 1.71 1.62; H 2.11 1.22 -1.18; Si 2.50 1.25 0.26; Si -2.34 1.60 -0.16; Si 2.48 -0.88 1.31; Si -0.28 -2.83 -0.81; Si -2.28 -1.72 -0.83; Si -0.54 3.25 -0.26; Si 1.21 -2.94 0.93; Si -2.80 0.28 -2.18; Si -3.07 -1.38 1.30; Si 1.41 3.18 1.08; H 0.05 3.40 -1.63; Si -1.94 1.72 2.76; Si 0.99 -2.74 -2.71"}}, "barrier_to_diffusion_eV": {"r²SCAN+rVV10": 5.88, "rev-vdW-DF2": 5.33, "PBE0-D3(BJ)": 5.78, "r²SCAN": 5.89}, "the_step_across_that_top_in_r²SCAN+rVV10": {"gas's_move_Å": 6.3, "film's_largest_move_Å": 0.6, "smallest_ring_found_that_the_gas_passes_through": "Si₉", "top_above_the_minima_on_its_two_sides,_at_the_relaxations'_settings_eV": [3.22, 5.67]}}, "cell 2": {"search": "The potential tried 72 windows and relaxed 40 hops among 49 sites, in 33,189 force calls. The path repeats after 13.0 Å. DFT was run at 2 of its 6 tops, and at 3 of rival paths.", "highest_top": {"energy_above_the_free_gas_eV": {"r²SCAN+rVV10": 3.43, "rev-vdW-DF2": 3.3, "PBE0-D3(BJ)": 3.06, "r²SCAN": 3.7}, "r²SCAN+rVV10": {"it_is": "a converged saddle", "zero-point_energy_above_the_free_gas's_eV": 0.1, "gas's_wavenumbers_per_cm": [190, 260, 360, 450, 520, 1260, 1290, 1310, 1480, 1510, 3010, 3140, 3150, 3200], "gas's_bonds_Å": [1.078, 1.082, 1.084, 1.088], "nearest_contacts_Å": "H···H 1.86, H···H 2.09, H···Si 2.12, H···Si 2.17, H···H 2.31, H···Si 2.36", "gas's_Bader_charge": -0.1, "from_its_centre_to_the_untouched_film's_nearest_atom_Å": 0.84, "film's_largest_move_Å": "H 1.56", "film's_strain_energy_eV": 1.64, "film's_bonds_changed": "none", "gas's_atoms_from_its_centre_Å": "C -0.01 0.00 0.00; H -0.59 0.09 -0.90; H 0.01 -1.02 0.36; H -0.35 0.65 0.80; H 1.00 0.27 -0.29", "film's_atoms_within_4_Å_of_that_centre": "H -2.22 0.34 -0.03; H 0.47 -1.54 -2.13; Si -2.50 -1.12 0.19; H 0.04 0.71 -2.80; Si 2.81 -0.76 0.10; Si 0.79 2.79 -0.58; Si 2.59 1.58 0.37; Si 1.84 -1.95 -1.71; Si -1.13 -3.08 0.27; Si 2.06 -1.78 2.05; H -0.39 -3.33 -1.00; Si 0.66 2.06 -2.81; Si -1.54 3.21 0.13; Si -2.84 -0.86 2.47; Si -0.82 -0.64 3.77; Si 1.53 -0.14 3.62; Si 0.40 -3.37 2.06"}}, "barrier_to_diffusion_eV": {"r²SCAN+rVV10": 2.7, "rev-vdW-DF2": 2.63, "PBE0-D3(BJ)": 2.59, "r²SCAN": 2.67}, "the_step_across_that_top_in_r²SCAN+rVV10": {"gas's_move_Å": 6.4, "film's_largest_move_Å": 2.0, "smallest_ring_found_that_the_gas_passes_through": "Si₉", "larger_ring_found_around_the_gas_at_the_top": "Si₁₁", "top_above_the_minima_on_its_two_sides,_at_the_relaxations'_settings_eV": [2.71, 1.32]}}, "cell 3": {"search": "The potential tried 70 windows and relaxed 110 hops among 104 sites, in 74,995 force calls. The path repeats after 13.2 Å. DFT was run at 7 of its 16 tops, and at 9 of rival paths.", "highest_top": {"energy_above_the_free_gas_eV": {"r²SCAN+rVV10": 4.84, "rev-vdW-DF2": 4.56, "PBE0-D3(BJ)": 4.68, "r²SCAN": 5.15}, "r²SCAN+rVV10": {"it_is": "a structure that was relaxed across the path, where the energy was still rising", "zero-point_energy_above_the_free_gas's_eV": -0.03, "gas's_wavenumbers_per_cm": [230, 270, 430, 440, 550, 780, 1250, 1270, 1300, 1340, 2040, 2880, 3080, 3120], "gas's_bonds_Å": [1.091, 1.094, 1.096, 1.168], "nearest_contacts_Å": "H···Si 2.10, C···Si 2.10, H···H 2.12, H···Si 2.32, H···Si 2.52, H···Si 2.71", "gas's_Bader_charge": -0.19, "from_its_centre_to_the_untouched_film's_nearest_atom_Å": 1.0, "film's_largest_move_Å": "H 3.57", "film's_strain_energy_eV": 3.84, "part_of_that_which_stays_once_the_film_is_relaxed_without_the_gas_eV": 0.2, "film's_bonds_changed": {"broken": {"Si–Si": 3}, "made": {"Si–Si": 1}}, "gas's_atoms_from_its_centre_Å": "C -0.02 0.04 0.01; H -0.09 0.42 -1.01; H 0.48 -0.99 -0.19; H -0.92 -0.37 0.49; H 0.79 0.44 0.62", "film's_atoms_within_4_Å_of_that_centre": "Si -0.90 1.85 0.62; H 0.83 -1.80 1.73; Si 1.30 -2.74 0.64; Si -0.12 -2.96 -1.25; Si 3.03 0.86 -0.87; Si 2.89 -1.57 -0.66; Si 0.40 3.28 -0.61; Si -0.77 -1.39 -2.99; Si -0.99 1.73 2.95; Si -3.14 -1.83 -0.05; Si -2.90 2.23 -0.50; H 2.22 2.61 1.59; Si -2.53 -1.77 2.22; Si 3.29 1.55 1.42; Si 0.18 0.62 -3.87; Si -3.04 -1.00 -2.35"}}, "barrier_to_diffusion_eV": {"r²SCAN+rVV10": 5.16, "rev-vdW-DF2": 4.88, "PBE0-D3(BJ)": 5.04, "r²SCAN": 5.17}}, "cell 4": {"search": "The potential tried 71 windows and relaxed 18 hops among 35 sites, in 17,335 force calls. The path repeats after 13.6 Å. DFT was run at 1 of its 6 tops, and at 0 of rival paths.", "highest_top": {"energy_above_the_free_gas_eV": {"r²SCAN+rVV10": 2.15, "rev-vdW-DF2": 2.07, "PBE0-D3(BJ)": 1.88, "r²SCAN": 2.43}, "r²SCAN+rVV10": {"it_is": "a converged saddle", "zero-point_energy_above_the_free_gas's_eV": 0.12, "gas's_wavenumbers_per_cm": [240, 330, 360, 430, 600, 1300, 1310, 1330, 1520, 1530, 3020, 3140, 3160, 3200], "gas's_bonds_Å": [1.082, 1.086, 1.087, 1.088], "nearest_contacts_Å": "H···H 1.82, H···H 1.83, H···H 2.00, H···H 2.02, H···H 2.44, H···Si 2.57", "gas's_Bader_charge": -0.05, "from_its_centre_to_the_untouched_film's_nearest_atom_Å": 1.46, "film's_largest_move_Å": "H 0.92", "film's_strain_energy_eV": 1.13, "film's_bonds_changed": "none", "gas's_atoms_from_its_centre_Å": "C 0.00 0.00 0.00; H 0.14 -1.01 0.35; H 0.95 0.52 0.06; H -0.75 0.52 0.59; H -0.35 -0.02 -1.03", "film's_atoms_within_4_Å_of_that_centre": "H 1.58 -0.87 -1.27; H 0.27 1.99 -1.12; H -1.36 -1.25 1.37; H 0.85 -2.64 -0.05; Si -0.17 3.01 -0.15; Si 1.77 -0.14 -2.54; Si -1.18 -0.78 2.76; H -2.54 0.43 -2.01; Si 0.67 2.61 2.08; Si -1.27 1.57 2.98; Si 0.26 -3.84 -0.71; Si -0.11 0.17 -3.94; Si -2.29 -0.37 -3.26"}}, "barrier_to_diffusion_eV": {"r²SCAN+rVV10": 1.92, "rev-vdW-DF2": 1.83, "PBE0-D3(BJ)": 1.8, "r²SCAN": 1.92}, "the_step_across_that_top_in_r²SCAN+rVV10": {"gas's_move_Å": 5.7, "film's_largest_move_Å": 0.4, "smallest_ring_found_that_the_gas_passes_through": "Si₁₃", "larger_ring_found_around_the_gas_at_the_top": "Si₁₆", "top_above_the_minima_on_its_two_sides,_at_the_relaxations'_settings_eV": [1.93, 1.66]}}, "cell 5": {"search": "The potential tried 70 windows and relaxed 100 hops among 85 sites, in 74,674 force calls. The path repeats after 19.2 Å. DFT was run at 6 of its 27 tops, and at 1 of rival paths.", "highest_top": {"energy_above_the_free_gas_eV": {"r²SCAN+rVV10": 5.01, "rev-vdW-DF2": 4.75, "PBE0-D3(BJ)": 4.81, "r²SCAN": 5.33}, "r²SCAN+rVV10": {"it_is": "a converged saddle", "zero-point_energy_above_the_free_gas's_eV": 0.08, "gas's_wavenumbers_per_cm": [320, 380, 430, 570, 700, 1170, 1210, 1330, 1420, 1510, 2580, 2980, 3130, 3150], "gas's_bonds_Å": [1.083, 1.083, 1.089, 1.109], "nearest_contacts_Å": "H···Si 1.78, H···H 1.81, H···Si 2.22, H···Si 2.28, H···Si 2.47, H···Si 2.49", "gas's_Bader_charge": -0.24, "from_its_centre_to_the_untouched_film's_nearest_atom_Å": 2.05, "film's_largest_move_Å": "H 1.48", "film's_strain_energy_eV": 1.58, "part_of_that_which_stays_once_the_film_is_relaxed_without_the_gas_eV": 0.23, "film's_bonds_changed": {"broken": {"Si–Si": 3}, "made": {"Si–H": 1, "Si–Si": 1}}, "gas's_atoms_from_its_centre_Å": "C 0.01 0.00 0.02; H -0.69 0.79 -0.22; H 1.01 0.42 0.06; H -0.20 -0.61 -0.89; H -0.29 -0.62 0.86", "film's_atoms_within_4_Å_of_that_centre": "Si 1.18 -1.67 -1.27; H -0.92 1.59 -1.83; Si -0.07 1.93 1.91; Si -2.25 1.10 1.42; Si 1.42 0.07 2.51; Si 2.48 -1.44 0.87; Si -2.00 -1.78 -1.45; Si 0.43 2.19 -2.09; Si 1.09 2.97 0.10; Si -3.12 0.11 -0.57; Si 1.37 0.12 -2.87; Si -2.33 -0.64 2.98; Si -0.20 -0.83 3.86"}}, "barrier_to_diffusion_eV": {"r²SCAN+rVV10": 5.17, "rev-vdW-DF2": 4.92, "PBE0-D3(BJ)": 5.06, "r²SCAN": 5.2}, "the_step_across_that_top_in_r²SCAN+rVV10": {"gas's_move_Å": 1.8, "film's_largest_move_Å": 1.5, "smallest_ring_found_that_the_gas_passes_through": "Si₁₀", "top_above_the_minima_on_its_two_sides,_at_the_relaxations'_settings_eV": [1.75, 0.27]}}}, "notes_on_the_results": {"doubts": ["The search in cell 1 stopped at its limit, so a lower path is more likely to have been missed there.", "The relaxations from the two sides of cell 3's highest top ended in about the same place, so DFT hasn't shown what it joins.", "At cell 3's highest top, no saddle was accepted, and the energy was still rising along the proposed direction, so that value could be too low or too high.", "In cell 3, r²SCAN+rVV10 confirmed no saddle at 1 of the path's tops, and slid well aside and below the proposal there, so the value may be too low.", "In cell 3, r²SCAN+rVV10 failed at 1 of the proposed tops, which the path then had to avoid, so it may be too high.", "The search in cell 3 stopped at its limit, so a lower path is more likely to have been missed there.", "The search in cell 5 stopped at its limit, so a lower path is more likely to have been missed there."]}, "run_times": ["r²SCAN+rVV10 relaxation and vibrations of the free gas, in VASP (5 atoms): 632 s on 16 vCPUs (Intel Xeon).", "single points in r²SCAN+rVV10, then rev-vdW-DF2, then r²SCAN, then PBE0-D3(BJ), in VASP, 16 runs (5 to 125 atoms): 166 to 3,541 s each on 16 vCPUs (AMD EPYC, Intel Xeon).", "r²SCAN+rVV10 relaxation of the film alone, in VASP, 10 runs (120 atoms): 241 to 1,878 s each on 16 vCPUs (AMD EPYC, Intel Xeon).", "the search for sites and paths with the learned potential PET-MAD-S 1.6, 5 runs (125 atoms): 1,705 to 10,389 s each on 16 vCPUs (AMD EPYC, Intel Xeon).", "r²SCAN+rVV10 relaxation of the gas at a site, in VASP, 12 runs (125 atoms): 218 to 2,319 s each on 16 vCPUs (AMD EPYC, Intel Xeon).", "r²SCAN+rVV10 search for the saddle at a top, in VASP, 39 runs (125 atoms): 547 to 11,073 s each on 16 vCPUs (AMD EPYC, Intel Xeon).", "r²SCAN+rVV10 relaxations from both sides of the highest top, in VASP, 5 runs (125 atoms): 2,917 to 4,467 s each on 16 vCPUs (AMD EPYC).", "single points in r²SCAN+rVV10, in VASP, 10 runs (120 atoms): 284 to 702 s each on 16 vCPUs (AMD EPYC, Intel Xeon).", "r²SCAN+rVV10 vibrations of the gas in the held film, in VASP, 10 runs (125 atoms): 1,687 to 4,006 s each on 16 vCPUs (AMD EPYC, Intel Xeon)."]}